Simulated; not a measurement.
{"formula": "Sr2MnIr4Ge3", "space_group": "P-4m2", "property": "altermagnetism and spin splitting", "method": {"name": "r²SCAN", "program": "dft", "known_error": "Its classing of a given order agreed with a second analysis for all 137 antiferromagnets in our tests, so it is as sure as the calculated order and structure."}, "notes": ["In the calculated order, spins are opposed in all of the Mn–Mn pairs at 4.24 Å and in none at 6.00 Å. The real crystal's pattern can be another.", "The values leave out spin–orbit coupling.", "The remaining notes are on the crystal's structure and ground state.", "r²SCAN can give a metal moments that are too large, or that the real one lacks, and can choose the wrong order."], "values": {"is_altermagnet": false, "largest_spin_moment_within_a_sphere_μB": 3.71}, "structure": {"cell": {"a": 4.245, "c": 10.391}, "sites": [["Sr", "2g", 0, 0.5, 0.2504], ["Mn", "1a", 0, 0, 0], ["Ir", "1c", 0.5, 0.5, 0.5], ["Ir", "1d", 0, 0, 0.5], ["Ir", "2g", 0, 0.5, 0.8693], ["Ge", "1b", 0.5, 0.5, 0], ["Ge", "2g", 0, 0.5, 0.6255]], "relaxed_in": "r²SCAN", "starting_structure": "a calculated one from the Alexandria database"}, "ground_state": {"method": "r²SCAN", "program": "dft", "energy_above_hull_meV_per_atom": 22, "magnetic_order": "antiferromagnetic"}, "notes_on_the_results": {"notes": ["It isn't an altermagnet, since a translation takes one spin's atoms to the other's, which makes the two spins' bands the same at every k-point. None of the orders that were searched is one."]}}